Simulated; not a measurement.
{"formula": "MnSnVCl6", "space_group": "P-31c", "property": "refractive index and optical absorption", "method": {"name": "r²SCAN+U+rVV10 by independent particles, moved to HSE06's gap, without excitons, local fields, phonons or spin–orbit coupling", "program": "dft", "known_error": "We have no test on magnets, and in our tests on 54 other crystals with direct gaps over 1.2 eV, it missed the refractive index measured below the gap by 3% on average."}, "notes": ["In a magnet one shift for all transitions is crude, and those within an ion's own shell, which colour many such crystals, are missing.", "Spin–orbit coupling, which is left out, narrows the band gap by an estimated 0.18 eV, and may move the onsets by as much.", "The onsets share the error of HSE06's gap. In our tests on 44 magnetic insulators of 3d metals, HSE06 missed the measured gap, mostly an edge of absorption, by 0.7 eV on average, and was usually too wide.", "The remaining notes are on the crystal's structure and ground state.", "In our tests on five chlorides and bromides, the gap in r²SCAN with a U was up to 1.5 eV too narrow.", "With spin–orbit coupling a gap in r²SCAN+U+rVV10 is usually too narrow, so it needn't be nearer the real one than the gap without.", "r²SCAN+U+rVV10 can choose the wrong magnetic order, or give one to a crystal that really has none."], "values": {"refractive_index_at_long_wavelengths": 2.0, "electronic_permittivity": 4.0, "refractive_index_at_589_nm": 2.07, "refractive_index_at_589_nm_by_polarisation": {"across c": 2.07, "along c": 2.08}, "birefringence_at_long_wavelengths": 0.003, "birefringence_at_589_nm": 0.009, "abbe_number": 18, "onset_of_direct_absorption_at_1_per_μm_eV": 3.41, "onset_above_band_gap_eV": 0.15, "onset_of_direct_absorption_at_10_per_μm_eV": 3.71, "direct_absorption_at_589_nm_per_μm": 0, "efficiency_of_an_ideal_solar_cell_0.5_μm_thick_by_direct_absorption_percent": 1.6}, "structure": {"cell": {"a": 6.471, "c": 12.145}, "sites": [["Mn", "2c", "1/3", "2/3", 0.25], ["Sn", "2b", 0, 0, 0], ["V", "2d", "2/3", "1/3", 0.25], ["Cl", "12i", 0.0047, 0.3638, 0.6332]], "relaxed_in": "r²SCAN+U+rVV10 (U = 1.7 eV on Mn and 1 eV on V)", "starting_structure": "a calculated one from the Alexandria database"}, "ground_state": {"method": "r²SCAN+U+rVV10", "program": "dft", "energy_above_hull_meV_per_atom": 29, "magnetic_order": "antiferromagnetic"}, "notes_on_the_results": {"notes": ["Every transition is moved up by 0.74 eV, which makes the least direct gap 3.30 eV, as in HSE06. The band gap in HSE06 is 3.26 eV, and without phonons nothing is absorbed between the two.", "The transition across r²SCAN+U+rVV10's least direct gap, at H, is forbidden or nearly so: its Kane energy 2|p|²/m is under 0.01 eV. The first transition at that point whose mean Kane energy is 1 eV or more lies 1.25 eV higher.", "The polarisations' onsets lie close together: their spread, from where one reaches 1 per μm to where all do, is 0.02 eV.", "Up to 10 eV, the mean ε₂, smoothed by 0.1 eV, has peaks of 1.4 at 3.9 eV, 3.9 at 5.0 eV and 5.0 at 7.0 eV."]}, "run_times": {"this_property": ["HSE06 single point with band energies (18 atoms, 32 k-points, bands at 2 k-points, spin-polarised): 64 s on 16 vCPUs (AMD EPYC).", "r²SCAN+U+rVV10 single point with independent-particle optics (18 atoms, 108 k-points, 185 bands, k·p interpolation between the k-points, spin-polarised): 43 s on 16 vCPUs (AMD EPYC).", "r²SCAN+U+rVV10 single point with independent-particle optics (18 atoms, 108 k-points, 1 k-point for the optics, 56 empty bands, spin-polarised): 83 s on 16 vCPUs (Intel Xeon).", "Together these used 51 vCPU-minutes."]}}